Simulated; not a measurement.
{"formula": "Rh3ZnGa2", "space_group": "P4/mmm", "property": "electric field gradients and quadrupole couplings", "method": {"name": "r²SCAN", "program": "dft", "known_error": "In our tests on 74 crystals, 83 quadrupole couplings of various elements lay typically 10% from the measured ones, and within 25% four times in five, though small ones can be far off."}, "notes": ["The gradients are for atoms at rest. Vzz is the tensor's principal value of largest size. A coupling is the size of eQVzz/h, for the isotope's tabulated quadrupole moment Q (Stone, IAEA, INDC(NDS)-0833, 2021). A site's number counts its element's sites in the structure's order."], "caution": "Some of these results are doubtful; see the notes after them.", "structure": {"cell": {"a": 2.994, "c": 8.975}, "sites": [["Rh", "1a", 0, 0, 0], ["Rh", "2g", 0, 0, 0.3289], ["Zn", "1d", 0.5, 0.5, 0.5], ["Ga", "2h", 0.5, 0.5, 0.1706]], "relaxed_in": "r²SCAN", "starting_structure": "a calculated one from the Open Quantum Materials Database"}, "values": {"sites": {"Rh1": {"Vzz_1e21_V_per_m2": -1.3, "asymmetry": 0.0}, "Rh2": {"Vzz_1e21_V_per_m2": 0.3, "asymmetry": 0.0}, "Zn": {"Vzz_1e21_V_per_m2": 0.74, "asymmetry": 0.0, "isotope": "67Zn", "quadrupole_coupling_size_MHz": 2.18, "highest_NQR_line_MHz": 0.654}, "Ga": {"Vzz_1e21_V_per_m2": -0.33, "asymmetry": 0.0, "Vzz_axis": "along c", "isotope": "69Ga", "quadrupole_coupling_size_MHz": 1.37, "highest_NQR_line_MHz": 0.686}}}, "ground_state": {"method": "r²SCAN", "program": "dft", "energy_above_hull_meV_per_atom": 16, "magnetic_order": "none"}, "notes_on_the_results": {"notes": ["By Löwdin's projections, Ga's p orbital along the axis of Vzz holds 0.79 electrons, and the two across it 0.73 each on average. These counts move charge from anions to cations, so they compare only between sites with like neighbours, and to about 0.03 electron. In our tests an imbalance of under 0.2 electron followed the gradient poorly.", "At Rh1, Rh2 and Zn, a coarser mesh of k-points may change the gradient by up to a quarter, or by 0.04 × 10²¹ V/m² where it is small.", "The remaining notes are on the crystal's structure and ground state.", "The crystal lies 16 meV per atom above another structure of this formula, one built by analogy with a form of Sc₂Rh₃Zn, in space group P-3m1."]}, "run_times": {"this_property": ["r²SCAN single point with electric field gradients (6 atoms, 4,704 k-points): 12 s on 16 vCPUs (AMD EPYC).", "r²SCAN single point with electric field gradients (6 atoms, 2,250 k-points): 16 s on 4 vCPUs (AMD EPYC).", "r²SCAN single point (6 atoms, 1,152 k-points): 17 s on 4 vCPUs (AMD EPYC).", "Together these used 5.4 vCPU-minutes."]}}